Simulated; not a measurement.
{"formula": "Cd2PdCl6", "space_group": "C2/c", "property": "electric field gradients and quadrupole couplings", "method": {"name": "r²SCAN+rVV10", "program": "dft", "known_error": "In our tests on 74 crystals, 83 quadrupole couplings of various elements lay typically 10% from the measured ones, and within 25% four times in five, though small ones can be far off."}, "notes": ["The gradients are for atoms at rest. Vzz is the tensor's principal value of largest size. A coupling is the size of eQVzz/h, for the isotope's tabulated quadrupole moment Q (Stone, IAEA, INDC(NDS)-0833, 2021). A site's number counts its element's sites in the structure's order.", "The remaining notes are on the crystal's structure and ground state.", "In our tests on compounds of Rh, Ir, Pd, Pt or Au with oxygen or a halogen, the gap in r²SCAN+rVV10 was typically 30 to 50% narrower than HSE06's, which may itself be too wide."], "caution": "Some of these results are doubtful; see the notes after them.", "structure": {"cell": {"a": 13.858, "b": 10.025, "c": 7.348, "beta": 114.92}, "sites": [["Cd", "8f", 0.2424, 0.0804, 0.3056], ["Pd", "4e", 0, 0.3346, 0.25], ["Cl", "8f", 0.0726, 0.3331, 0.5962], ["Cl", "8f", 0.1359, 0.0555, 0.9327], ["Cl", "8f", 0.1683, 0.3331, 0.2595]], "relaxed_in": "r²SCAN+rVV10", "starting_structure": "a calculated one from the Alexandria database"}, "values": {"sites": {"Cd": {"Vzz_1e21_V_per_m2": 10.0, "asymmetry": 0.82}, "Pd": {"Vzz_1e21_V_per_m2": null}, "Cl1": {"Vzz_1e21_V_per_m2": 15.8, "asymmetry": 0.95, "Vzz_axis": "at 12° to its shortest bond (to Pd)", "isotope": "35Cl", "quadrupole_coupling_size_MHz": 31.3, "highest_NQR_line_MHz": 17.8}, "Cl2": {"Vzz_1e21_V_per_m2": -10.8, "asymmetry": 0.85, "Vzz_axis": "at 89° to its shortest bond (to Cd)", "isotope": "35Cl", "quadrupole_coupling_size_MHz": 21.3, "highest_NQR_line_MHz": 11.8}, "Cl3": {"Vzz_1e21_V_per_m2": 13.6, "asymmetry": 0.74, "Vzz_axis": "along a (towards a neighbouring Pd)", "isotope": "35Cl", "quadrupole_coupling_size_MHz": 26.9, "highest_NQR_line_MHz": 14.6}}}, "ground_state": {"method": "r²SCAN+rVV10", "program": "dft", "energy_above_hull_meV_per_atom": 77, "magnetic_order": "none"}, "notes_on_the_results": {"notes": ["In 10²¹ V/m², Vzz comes out as −21.4 (asymmetry 0.04) at Pd. That isn't given as a value, since it's what is left of large parts that cancel, on which our codes have disagreed.", "By Löwdin's projections, Cl1's p orbital along the axis of Vzz holds 1.65 electrons, and the two across it 1.91 each on average; Cl2's p orbital along the axis of Vzz holds 1.98 electrons, and the two across it 1.83 each on average; Cl3's p orbital along the axis of Vzz holds 1.68 electrons, and the two across it 1.92 each on average. These counts move charge from anions to cations, so they compare only between sites with like neighbours, and to about 0.03 electron. In our tests such counts followed large changes of a gradient, but not always those of about 10%.", "Where the asymmetry is near 1, Vzz's sign and axis say little."]}, "run_times": {"this_property": ["r²SCAN+rVV10 single point with electric field gradients (18 atoms, 80 k-points): 15 s on 16 vCPUs (Intel Xeon).", "r²SCAN+rVV10 single point (18 atoms, 80 k-points): 22 s on 16 vCPUs (Intel Xeon).", "Together these used 9.9 vCPU-minutes."]}}